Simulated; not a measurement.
{"property": "capture of carriers at a defect's level", "host": "α-quartz SiO₂", "formula": "SiO2", "space_group": "P3_221", "defect": "As on a site of Si next to Zr on a site of Si", "symbol": "As_Si–Zr_Si", "level": "(0/-1)", "series": ["Capture at the levels of As_Si–Zr_Si in α-quartz SiO₂", "Capture at the (0/-1) level of As_Si in α-quartz SiO₂, alone and with a neighbouring defect", "Capture at the (0/-1) level of Zr_Si in α-quartz SiO₂, alone and with a neighbouring defect"], "method": "Every value is calculated by DFT, and not measured, in our plane-wave PAW DFT code. Each is under its method's name: the screened hybrid HSE06; DD-r²SCAN, which is r²SCAN with a share of 1/ε∞ = 0.417 of unscreened exact exchange; the middle-range hybrid HISS; or plain r²SCAN, whose gap is too narrow. The cell has 144 sites, on r²SCAN's lattice, with one mean-value k-point and smooth cutoffs centred on 510 eV (HSE06 and HISS) and 540 eV (DD-r²SCAN and r²SCAN). Each charge's start came from a search of many sites, shapes and spins in r²SCAN and HSE06, on an earlier build. HSE06 relaxed those starts. To find two states that a downhill path joins, one charge's structure is then given the other charge and relaxed. Each method relaxed both states at those spins, and followed each along the line through the minima, with closed shells kept unpolarised. Lower electronic states were searched for at both minima's structures, and not at the other points. The points take a looser SCF tolerance than the default, which moved a test's energy by under 0.2 meV. Where the carrier leaves its orbital on the defect, the difference of the two curves is extended as a straight line. Levels have Kumagai and Oba's correction (Phys. Rev. B 89, 195205), and count from that method's own band edges. The ions beyond the cell are added, as a second vibration that a point charge displaces, to the relaxation energies, Huang–Rhys factors, light, barriers and cross-sections. Cross-sections follow Alkauskas, Yan and Van de Walle (Phys. Rev. B 90, 075202), on each method's anharmonic curves. All take HSE06's electron–phonon coupling with the bands within 26 meV of the edge, uncorrected for the cell's charge, and a point charge's Sommerfeld factor at HSE06's harmonic mean mass. That analysis is by our own code. There is no spin–orbit coupling, dispersion term, vibrational entropy or narrowing of the gap by vibrations.", "lab_check": {"result": "This kind missed most of the marks that were set before it was compared with measurements. Only its levels passed. The figures are HSE06's, mostly for Si, Ge and GaN, and no gate oxide or silicon nitride was checked.", "levels": "Passed in HSE06 and DD-r²SCAN, and missed in the other two. 55 of 57 were found, and missed by 0.13 eV on average (10% of the gap), and by up to 0.67. DD-r²SCAN's missed by 0.13, HISS's by 0.18 and r²SCAN's by 0.28. Differences within a host missed by 0.14 eV, which is 90% of their mean size, though those over 0.2 eV had the right sign in 93% of pairs. The only three in oxides (Ga₂O₃ and ZnO) were all about 0.4 eV too shallow (34 to 71% of their depth). HSE06's gaps of GaN and AlN are 8% too narrow, and the other hybrids' 5 to 16% too wide. Oxides' gaps may be further off.", "relaxation_energies": "Missed. 20 were too large by 0.17 eV on average (53% of the measured mean), as an offset and not a factor, and the other hybrids' were larger still. In GaN about 0.07 eV of that comes from how the measured ones are defined. Changes within a host were good to 28%, and those over 0.1 eV had the right sign in 96% of pairs. Ten phonon energies were 37% too low, largely as they leave out the ions beyond the cell.", "light": "Missed. All 16 energies were too low, by 0.45 eV on average (17%; DD-r²SCAN's missed by 12% and HISS's by 11%) and by up to 1.3 in ZnO, though changes over 0.2 eV within a host all had the right sign. Ten widths in GaN were within 11% on average, but their order was unreliable.", "cross_sections": "Missed badly. 30 of 44 got a value. The 16 that release under three times their relaxation energy were off by a median factor of 10, and by up to 10⁵. The other 14 were off by a median factor of about 6,000, and by up to 10¹⁰ or more, nearly all too low, as were all 7 at attractive centres.", "barriers": "Missed. The cross-sections' own had a value for only 11, which missed by 0.02 eV on average, or as much as their size. Of the 16 classical barriers on the curves, 8 were under 0.1 eV, and the rest were 0.12 to 2.3 eV. So a high barrier or a small cross-section here doesn't show that the real capture is slow."}, "known_error": "A random sample, of 69 levels of 25 defects, was repeated in HSE06 in a cell about twice as large, at one k-point. In gaps over 2 eV the levels moved by 0.3% of the gap on average, the relaxation energies by 1.5% of their mean and the barriers by 5% of theirs. In narrower gaps those were 1.3%, 7% and 27%, the last mostly in a few cases. Cross-sections typically moved under twofold, but at worst by over 10⁵ (in Ge). By the later, fuller set of those repeats, about one in nine distances between the minima, and one in seven Huang–Rhys factors, moved by 10% or more. Searching 26 crossings in all coordinates changed their barriers by about 20% of their mean, and lowered 5 by over 0.1 eV. In a small cell, VASP's HSE06 repeated 172 sums of the two relaxation energies to 0.3% of their mean in the wider gaps, and to 0.5% in the narrower. In one more it ended in another electronic state, and was 55% higher. A barrier that rests on an extended curve is rough. Searching 61 defects again, with three times the random moves, found a lower state at 7 of their 183 stable charges (4%).", "definitions": "Q is the mass-weighted distance along the straight line from the higher charge's minimum (x = 0) to the lower's (x = 1). A charge's relaxation energy is its energy at the other's structure above its own minimum. Its phonon energy is from the cell's curvature along Q about that minimum, and its Huang–Rhys factor counts the phonons in its relaxation. A barrier on the curves is the least classical energy at which the two states meet, with the carrier at its band's edge. Tunnelling or a crossing off the line can make a real activation energy far lower, and a repulsive centre's field adds to it. Marcus's is (released − λ)²/4λ, for the mean relaxation energy λ, where the two are within twofold. A capture is inverted if it releases more than the final charge's relaxation energy. Light's energies are vertical ones, between the level and that band's edge. They're given where they lie in the gap and both charges keep the carrier on the defect, and don't show that it glows. A width is at half height, for a Gaussian. It takes one vibration along the line for all those in the cell, and so is narrower than they would give wherever soft and stiff ones both take part. A cross-section is for direct capture by many phonons alone, into one final structure, and is the coefficient over √(3kT/m), with the density-of-states mass. It leaves out capture through excited or hydrogen-like states, other vibrations, Auger capture and light, so a real one can be far larger. The carrier is taken to be in its band, though many oxides trap holes by themselves. A host's atom between the sites, with an empty site beside it, has sometimes just swung aside by about 1 Å, with its bonds whole. A small v is a vacancy.", "notes_with_values_in_HSE06_unless_they_name_another_method": ["Some of these results are doubtful; see the notes after them."], "band_gap_eV": {"HSE06": 7.82, "DD-r²SCAN": 10.58, "HISS": 8.97, "r²SCAN": 6.61}, "level_above_valence_band_eV": {"HSE06": 3.7, "DD-r²SCAN": 5.46, "HISS": 4.33, "r²SCAN": 2.84}, "distance_between_the_minima_u½Å": {"HSE06": 6.04, "DD-r²SCAN": 6.38, "HISS": 6.21, "r²SCAN": 5.66}, "longest_move_of_an_atom_Å": {"HSE06": 0.33, "DD-r²SCAN": 0.35, "HISS": 0.33, "r²SCAN": 0.3}, "part_of_each_relaxation_energy_from_ions_beyond_the_cell_eV": 0.33, "states": [{"charge": 0, "net_spin_μB": 1, "structure_in_HSE06": "One As lies 0.53 Å from a 4-fold site of Si, with 4 O at 1.71 to 1.86 Å. One Zr lies 0.31 Å from a 4-fold site of Si, with 5 O at 1.93 to 2.84 Å. Those two atoms are 3.25 Å apart.", "relaxation_energy_eV": {"HSE06": 1.75, "DD-r²SCAN": 2.03, "HISS": 1.94, "r²SCAN": 1.57}, "phonon_energy_meV": {"HSE06": 19, "DD-r²SCAN": 21, "HISS": 21, "r²SCAN": 19}, "Huang_Rhys_factor": {"HSE06": 76.0, "DD-r²SCAN": 83.0, "HISS": 80.0, "r²SCAN": 67.0}}, {"charge": -1, "net_spin_μB": 0, "structure_in_HSE06": "One O lies between the sites, with 1 Si at 1.59 Å and 1 As at 1.82 Å. One As lies 0.81 Å from a 4-fold site of Si, with 4 O at 1.76 to 2.22 Å. One Zr lies 0.58 Å from a 4-fold site of Si, with 5 O at 1.94 to 2.28 Å. A 2-fold site of O is empty, 1.04 Å from the O, 1.06 Å from the As and 3.61 Å from the Zr.", "relaxation_energy_eV": {"HSE06": 2.1, "DD-r²SCAN": 2.36, "HISS": 2.33, "r²SCAN": 1.97}, "phonon_energy_meV": {"HSE06": 22, "DD-r²SCAN": 22, "HISS": 22, "r²SCAN": 22}, "Huang_Rhys_factor": {"HSE06": 84.0, "DD-r²SCAN": 96.0, "HISS": 93.0, "r²SCAN": 77.0}}], "electron_capture": {"reaction": "As_Si–Zr_Si(0) + e⁻ → As_Si–Zr_Si(-1)", "centre": "neutral", "energy_released_eV": {"HSE06": 4.12, "DD-r²SCAN": 5.12, "HISS": 4.64, "r²SCAN": 3.77}, "Marcus's_barrier_eV": {"HSE06": 0.63, "DD-r²SCAN": 0.97, "HISS": 0.74, "r²SCAN": 0.56}, "emitted_light_eV": {"HSE06": 2.02, "DD-r²SCAN": 2.75, "HISS": 2.32, "r²SCAN": 1.8}, "its_width_at_0_K_eV": {"HSE06": 0.65, "DD-r²SCAN": 0.67, "HISS": 0.67, "r²SCAN": 0.64}, "absorbed_light_that_frees_the_carrier_eV": {"HSE06": 5.87, "DD-r²SCAN": 7.15, "HISS": 6.59, "r²SCAN": 5.34}, "direct_multiphonon_cross_section_at_300_K_cm²": {"HSE06": 8e-20, "DD-r²SCAN": 1.5e-23, "HISS": 5.1e-21, "r²SCAN": 6.7e-19}, "its_range_among_the_hybrids_in_decades": 3.7, "in_HSE06": {"coupling_eV_per_u½Å": 0.022, "coupling_taken_at": "As_Si–Zr_Si(-1)", "Sommerfeld_factor_at_300_K": 1.0, "coefficient_at_300_K_cm³_per_s": 1.3e-12, "cross_section_cm²": {"150 K": 7.1e-21, "450 K": 5.8e-19}, "its_activation_energy_near_300_K_eV": 0.12}}, "hole_capture": {"reaction": "As_Si–Zr_Si(-1) + h⁺ → As_Si–Zr_Si(0)", "centre": "attractive", "energy_released_eV": {"HSE06": 3.7, "DD-r²SCAN": 5.46, "HISS": 4.33, "r²SCAN": 2.84}, "barrier_rests_on_an_extended_curve_in": "HSE06, HISS and r²SCAN", "barrier_on_the_curves_eV": {"DD-r²SCAN": "not found, as too few points count"}, "Marcus's_barrier_eV": {"HSE06": 0.41, "DD-r²SCAN": 1.21, "HISS": 0.56, "r²SCAN": 0.16}, "emitted_light_eV": {"HSE06": 1.95, "DD-r²SCAN": 3.43, "HISS": 2.39, "r²SCAN": 1.27}, "its_width_at_0_K_eV": {"HSE06": 0.58, "DD-r²SCAN": 0.6, "HISS": 0.6, "r²SCAN": 0.56}, "absorbed_light_that_frees_the_carrier_eV": {"HSE06": 5.81, "DD-r²SCAN": 7.83, "HISS": 6.66, "r²SCAN": 4.81}, "doubts_on_the_cross_section": "An attractive centre often captures much faster through its hydrogen-like states.", "direct_multiphonon_cross_section_at_300_K_cm²": {"HSE06": 7.8e-20, "HISS": 3.7e-22, "r²SCAN": 1.3e-16}, "its_range_among_the_hybrids_in_decades": 2.3, "in_HSE06": {"coupling_eV_per_u½Å": 0.0065, "coupling_taken_at": "As_Si–Zr_Si(0)", "Sommerfeld_factor_at_300_K": 63.0, "coefficient_at_300_K_cm³_per_s": 4.5e-13, "cross_section_cm²": {"150 K": 3.1e-20, "450 K": 2.6e-19}, "its_activation_energy_near_300_K_eV": 0.06}}, "agreement_between_methods": {"the_level_lies": {"in the gap's lower half": "HSE06, HISS and r²SCAN", "in the gap's upper half": "DD-r²SCAN"}, "the_lower_barrier_on_the_curves_is": {"the electron's": "HSE06 and HISS", "neither, within 0.05 eV or both too high": "r²SCAN"}, "the_electron's_capture_is": {"inverted": "HSE06, DD-r²SCAN, HISS and r²SCAN"}, "the_hole's_capture_is": {"inverted": "HSE06, DD-r²SCAN, HISS and r²SCAN"}, "range_of_λ_among_the_hybrids_as_percent_of_its_mean": 13}, "atoms_in_HSE06": {"orbital_that_takes_the_carrier": "By Löwdin's projections at x = 0.5 and one k-point, which can make like atoms differ, it has 44% on As1 (mostly s), 22% on O4 (mostly p) and 15% on O3 (mostly p), and 0% on the half of the atoms that is furthest from the defect.", "bonds_and_near_distances_that_change_most_Å_from_0_to_-1": ["O4–Zr1 2.843 → 2.283", "O3–O4 3.59 → 4.01", "O4–As1 1.863 → 2.219", "O7–Zr1 1.933 → 2.013", "O2–As1 1.743 → 1.821", "O1–As1 1.714 → 1.760", "Si1–O4 1.628 → 1.590"], "columns": "atom | place at x = 0, in Å from the defect's middle | move to x = 1, in Å | moments at x = 0 and 1, in μB | Bader charges likewise", "nearest_atoms": ["As1 | -0.41 1.30 0.89 | 0.00 0.27 -0.04 | 0.43 0.00 | 2.39 1.93", "Zr1 | 0.41 -1.30 -0.89 | 0.08 0.22 0.23 | 0.00 0.00 | 2.72 2.74", "O1 | -0.71 0.28 -0.46 | 0.04 0.23 -0.08 | 0.03 0.00 | -1.27 -1.28", "O2 | -1.32 0.47 2.11 | 0.01 0.04 -0.10 | 0.05 0.00 | -1.45 -1.50", "O3 | -1.57 2.55 0.37 | -0.29 -0.01 -0.02 | 0.18 0.00 | -1.43 -1.52", "O4 | 1.23 0.47 1.19 | 0.10 -0.26 -0.15 | 0.22 0.00 | -1.43 -1.56", "O5 | 1.59 -0.80 -2.32 | 0.11 0.03 0.16 | 0.00 0.00 | -1.49 -1.50", "O6 | 1.53 -2.19 0.40 | -0.12 -0.14 0.10 | 0.00 0.00 | -1.50 -1.53", "Si1 | 2.14 0.36 2.53 | 0.01 -0.12 -0.14 | 0.02 0.00 | 3.34 3.33"]}, "curves_in_HSE06": {"columns": "x | Q in u½Å | the cell's energy in eV above its own minimum, of As_Si–Zr_Si(0) | of As_Si–Zr_Si(-1). Brackets mark a point that the curve leaves out, as one charge's electrons are changing their state there or before it, and a dash one that wasn't obtained.", "points": ["-1.22 | -7.38 | 2.525 | (6.908)", "-0.88 | -5.33 | 1.383 | 5.533", "-0.58 | -3.53 | 0.608 | 4.193", "-0.30 | -1.82 | 0.158 | 2.934", "0.00 | 0.00 | 0.000 | 1.772", "0.25 | 1.51 | 0.099 | 1.016", "0.50 | 3.02 | 0.377 | 0.464", "0.75 | 4.53 | 0.817 | 0.120", "1.00 | 6.04 | 1.416 | 0.000", "1.27 | 7.69 | 2.267 | 0.164", "1.51 | 9.15 | (3.196) | 0.636", "1.74 | 10.50 | (4.147) | 1.446", "1.95 | 11.76 | – | 2.656"]}, "host_crystal": {"primitive_cell_Å": ["4.9192 0.0000 0.0000", "-2.4596 4.2602 0.0000", "0.0000 0.0000 5.4160"], "supercell_matrix": [[-2, 1, 0], [-2, -3, 0], [2, 1, 2]], "nearest_image_Å": 13, "means_over_directions_in_r²SCAN": {"optical_permittivity": 2.4, "static_permittivity": 4.5, "mean_longitudinal_optical_phonon_meV": 124}, "masses_of_one_band_and_valley_in_HSE06": {"electron": {"density_of_states": 0.49, "harmonic_mean": 0.49}, "hole": {"density_of_states": 4.2, "harmonic_mean": 3.0}}}, "notes_on_the_results": {"notes_with_values_in_HSE06_unless_they_name_another_method": ["As_Si–Zr_Si(0) is never the lowest charge (a negative U), by at least 0.33 eV: +1 and -1 are equal at 4.03 eV from the valence band's edge.", "A level that involves a strongly relaxed state can depend on the cell. "]}, "run_times": ["HSE06 relaxation and search for lower electronic states in our DFT code, 3 runs (144 atoms): 24 to 29 s each on one H100.", "HSE06 in our DFT code: both charges' relaxations, the points of both curves, and the searches for lower electronic states (144 atoms): 125 s on one H100.", "HSE06 relaxation of the perfect supercell, and band edges in the primitive cell, in our DFT code (144 atoms): 15 s on one H200.", "HSE06 electron–phonon couplings with the band edges in our DFT code (144 atoms): 108 s on one H100.", "DD-r²SCAN in our DFT code: both charges' relaxations, the points of both curves, and the searches for lower electronic states (144 atoms): 181 s on one H100.", "DD-r²SCAN relaxation of the perfect supercell, and band edges in the primitive cell, in our DFT code (144 atoms): 14 s on one H200.", "HISS in our DFT code: both charges' relaxations, the points of both curves, and the searches for lower electronic states (144 atoms): 173 s on one H100.", "HISS relaxation of the perfect supercell, and band edges in the primitive cell, in our DFT code (144 atoms): 24 s on one H200.", "r²SCAN in our DFT code: both charges' relaxations, the points of both curves, and the searches for lower electronic states (144 atoms): 514 s on 32 vCPUs (Intel Xeon 6975P-C).", "r²SCAN relaxation of the perfect supercell, and band edges in the primitive cell, in our DFT code (144 atoms): 10 s on 32 vCPUs (AMD EPYC)."]}